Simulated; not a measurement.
{"formula": "Ba2YPuS6", "space_group": "P2_1/c", "property": "Bader charges", "method": {"name": "r²SCAN+rVV10, with Bader's analysis of the density", "program": "our DFT code", "known_error": "In our tests on over 100 crystals, our DFT code's and VASP's mean charges of an element differed by 0.01 e in the median, and by about 0.3 e at most, in perchlorates, where our DFT code's match a calculation with all the electrons."}, "notes": ["A Bader charge is not an oxidation state: in a salt it's usually smaller, and in an alloy it also counts how the atoms share the space.", "Our own script averages the atoms' charges, and gives any maximum of the density on a bond between two like atoms of a non-metal or metalloid to those atoms.", "The values leave out spin–orbit coupling.", "The remaining notes are on the crystal's structure and ground state.", "A partly filled 5f shell has several states in r²SCAN, and a calculation can end in one that is up to 0.1 eV per atom above the lowest, with another gap and another ranking of the magnetic orders.", "r²SCAN puts the filled 5f levels of plutonium too high and the empty ones too low, so the real gap may be much wider than r²SCAN's.", "r²SCAN+rVV10 can choose the wrong magnetic order, or give one to a crystal that really has none."], "caution": "The crystal's structure or ground state is in some doubt; see the notes after the results.", "structure": {"cell": {"a": 7.145, "b": 7.385, "c": 12.497, "beta": 124.89}, "sites": [["Ba", "4e", 0.2653, 0.0601, 0.7492], ["Y", "2a", 0, 0, 0], ["Pu", "2d", 0.5, 0, 0.5], ["S", "4e", 0.1713, 0.0172, 0.255], ["S", "4e", 0.2517, 0.6991, 0.0438], ["S", "4e", 0.3473, 0.2086, 0.0436]], "relaxed_in": "r²SCAN+rVV10", "starting_structure": "a calculated one from the Alexandria database"}, "values": {"mean_charges_e": {"Ba": 1.52, "Y": 2.01, "Pu": 1.97, "S": -1.17}, "mean_basin_volumes_Å3": {"Ba": 27.1, "Y": 14.2, "Pu": 17.4, "S": 30.8}}, "ground_state": {"method": "r²SCAN+rVV10", "program": "our DFT code", "energy_above_hull_meV_per_atom": 75, "magnetic_order": "antiferromagnetic"}, "notes_on_the_results": {"notes": ["The remaining notes are on the crystal's structure and ground state.", "The ground state's moments on plutonium are the spins alone, without the orbital moments that spin–orbit coupling brings. The real moments on plutonium, and their order, may be quite different, or they may vanish."]}, "run_times": {"this_property": ["Our DFT code, r²SCAN+rVV10 single point with Bader charges (40 atoms, 36 k-points, spin-polarised): 4.2 min on 16 vCPUs (Intel Xeon)."]}}